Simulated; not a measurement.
{"formula": "Zr3Ti2Ga3", "space_group": "P6_3/mcm", "property": "pair of antisites", "of": {"defect": "Ti and Zr on each other's sites", "charge": 0}, "method": {"name": "r²SCAN supercell, relaxed in a fixed cell", "program": "dft", "known_error": "It wasn't checked against measurement; in our tests larger cells changed it by up to 0.52 eV, and may change it by more where the two atoms aren't neighbours or leave their sites."}, "notes": ["Two nearby atoms of unlike elements, from among Ga, Ti and Zr, were exchanged in a ferromagnetic supercell of 48 atoms that repeats every 9.6 Å, and all atoms were relaxed in the fixed cell.", "The remaining notes are on the crystal's structure and ground state.", "r²SCAN can give a metal moments that are too large, or that the real one lacks, and can choose the wrong order."], "caution": "The crystal's structure or ground state is in some doubt; see the notes after the results.", "values": {"energy_to_exchange_two_nearby_atoms_eV": 0.52}, "structure": {"cell": {"a": 7.928, "c": 5.491}, "sites": [["Zr", "6g", 0.2443, 0, 0.25], ["Ti", "4d", "1/3", "2/3", 0], ["Ga", "6g", 0.5999, 0, 0.25]], "relaxed_in": "r²SCAN", "starting_structure": "a measured one from the Crystallography Open Database"}, "ground_state": {"method": "r²SCAN", "program": "dft", "energy_above_hull_meV_per_atom": 0, "magnetic_order": "ferromagnetic", "kind_of_order_is_decided_in_this_method": false}, "notes_on_the_results": {"notes": ["The cheapest pair is Ti–Zr (3.35 Å), whose exchange takes 0.52 eV.", "The mean distance to the atoms that were nearest to each site goes from 2.77 to 2.83 Å with Zr on Ti's site (2 Ti and 6 Ga) and from 2.88 to 2.84 Å with Ti on Zr's site (5 Ga, which end at 2.70 to 3.03 Å).", "The exchanged atoms' moments: Ti +0.4 μB, against +0.6 on its own site. Each is counted in a sphere whose size follows the atom's shortest bond, so part of a change can come from that. It changes the crystal's net moment by −0.29 μB.", "A learned potential (PET-OMat) gave DFT its first guess, and found no other low minimum by pushing the atoms around this pair, leaving aside any in which it goes back. Further pairs were relaxed only with that potential, which puts Ga–Ti (2.78 Å), Ga–Zr (2.82 Å), Ga–Zr (2.77 Å) and Ga–Zr (3.01 Å) higher, though it can misrank them.", "The remaining notes are on the crystal's structure and ground state.", "The magnetic order is undecided, since the lowest states are too close to rank with confidence."]}, "run_times": {"this_property": ["The learned potential PET-OMat, relaxations of a supercell with an antisite pair (48 atoms, 5 defect positions): 36 s on 16 vCPUs (AMD EPYC).", "r²SCAN relaxation in a fixed cell, 2 runs (48 atoms, 3×3×3 k-mesh, spin-polarised, 4 steps): 2.6 to 3.0 min each on 16 vCPUs (AMD EPYC).", "r²SCAN single point, 6 runs (spin-polarised): from 27 s (16 atoms, 588 k-points) to 12 min (48 atoms, 196 k-points) on 16 vCPUs (AMD EPYC), summing to 22 min.", "r²SCAN single point (16 atoms, 81 k-points, spin-polarised): 29 s on 4 vCPUs (AMD EPYC).", "Together these used 7.5 vCPU-hours.", "Its runs, timed or not, include those on the perfect crystal."]}}